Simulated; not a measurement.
{"formula": "Ca2PtGe3", "space_group": "P6/mmm", "property": "shifts of the vibrations at Γ with pressure", "method": {"name": "harmonic modes at Γ, from force constants by perturbation theory in r²SCAN, in cells with 2% less and more volume, with the shape and atoms relaxed", "program": "The DFT code, with our own scripts for the modes and their slopes", "known_error": "In our only test on a metal, Sb, the slope was nearly twice the measured one, while in 14 insulators without moments, half of 62 measured slopes, all under 10 cm⁻¹ per GPa, were met within 0.4."}, "notes": ["A Grüneisen parameter is −d ln ν/d ln V, and a slope is that times the frequency over the bulk modulus, both at zero pressure and 0 K.", "In our tests, two codes' Grüneisen parameters differed by up to 0.15 for lines above 170 cm⁻¹, and mostly by up to 0.4 for those from 90 to 150, and none under 90 was compared. For a line near 90 cm⁻¹ that pressure softens fast, they were −5.9 and −4.4.", "In our tests on 20 non-magnetic metals in r²SCAN, 1.5 times the k-points along each axis changed the highest line's Grüneisen parameter by 3% or less in 18, and by 10 and 14% in the other two.", "The k-points can move a metal's low modes far: in our tests a denser mesh raised one by half in one metal, and made a large imaginary one real in another.", "The values leave out spin–orbit coupling."], "caution": "Some of these results are doubtful; see the notes after them.", "structure": {"cell": {"a": 8.456, "c": 4.23}, "sites": [["Ca", "1a", 0, 0, 0], ["Ca", "3f", 0.5, 0, 0], ["Pt", "2d", "1/3", "2/3", 0.5], ["Ge", "6m", 0.1672, 0.3344, 0.5]], "relaxed_in": "r²SCAN", "starting_structure": "a calculated one from the Open Quantum Materials Database"}, "values": {"highest_mode_slope_cm-1_per_GPa": 5.3, "highest_mode_gruneisen_parameter": 1.27, "least_gruneisen_parameter_of_modes_from_50_cm-1": 0.5, "modes": [{"frequency_cm-1": 68, "symmetry": "B1g", "allowed_in": "neither Raman nor infrared", "gruneisen_parameter": 1.8, "slope_cm-1_per_GPa": 1.9, "kinetic_energy_and_motion": "Pt 99%"}, {"frequency_cm-1": 75, "symmetry": "E2g", "allowed_in": "Raman", "gruneisen_parameter": 1.2, "slope_cm-1_per_GPa": 1.4, "kinetic_energy_and_motion": "Pt 71%, Ge 29%"}, {"frequency_cm-1": 87, "symmetry": "B1g", "allowed_in": "neither Raman nor infrared", "gruneisen_parameter": 0.5, "slope_cm-1_per_GPa": 0.7, "kinetic_energy_and_motion": "Ge 99%"}, {"frequency_cm-1": 91, "symmetry": "A2u", "allowed_in": "infrared", "gruneisen_parameter": 1.1, "slope_cm-1_per_GPa": 1.6, "kinetic_energy_and_motion": "Pt 59%, Ge 34%"}, {"frequency_cm-1": 94, "symmetry": "E1g", "allowed_in": "Raman", "gruneisen_parameter": 1.3, "slope_cm-1_per_GPa": 1.9, "kinetic_energy_and_motion": "Ge 100%"}, {"frequency_cm-1": 94, "symmetry": "E2u", "allowed_in": "neither Raman nor infrared", "gruneisen_parameter": 0.7, "slope_cm-1_per_GPa": 1.1, "kinetic_energy_and_motion": "Ge 91%"}, {"frequency_cm-1": 102, "symmetry": "A2g", "allowed_in": "neither Raman nor infrared", "gruneisen_parameter": 1.0, "slope_cm-1_per_GPa": 1.7, "kinetic_energy_and_motion": "Ge 100%"}, {"frequency_cm-1": 118, "symmetry": "E1u", "allowed_in": "infrared", "gruneisen_parameter": 2.6, "slope_cm-1_per_GPa": 4.8, "kinetic_energy_and_motion": "Ca 72%, Pt 20%"}, {"frequency_cm-1": 136, "symmetry": "E1u", "allowed_in": "infrared", "gruneisen_parameter": 1.3, "slope_cm-1_per_GPa": 2.9, "kinetic_energy_and_motion": "Ca 63%, Pt 21%, Ge 16%"}, {"frequency_cm-1": 142, "symmetry": "B1u", "allowed_in": "neither Raman nor infrared", "gruneisen_parameter": 1.8, "slope_cm-1_per_GPa": 4.0, "kinetic_energy_and_motion": "Ca 94%"}, {"frequency_cm-1": 149, "symmetry": "B2u", "allowed_in": "neither Raman nor infrared", "gruneisen_parameter": 1.4, "slope_cm-1_per_GPa": 3.4, "kinetic_energy_and_motion": "Ca 81%, Ge 19%"}, {"frequency_cm-1": 153, "symmetry": "E1u", "allowed_in": "infrared", "gruneisen_parameter": 2.2, "slope_cm-1_per_GPa": 5.4, "kinetic_energy_and_motion": "Ca 90%"}, {"frequency_cm-1": 164, "symmetry": "E2u", "allowed_in": "neither Raman nor infrared", "gruneisen_parameter": 2.0, "slope_cm-1_per_GPa": 5.3, "kinetic_energy_and_motion": "Ca 91%"}, {"frequency_cm-1": 169, "symmetry": "A2u", "allowed_in": "infrared", "gruneisen_parameter": 2.3, "slope_cm-1_per_GPa": 6.1, "kinetic_energy_and_motion": "Ca 98%"}, {"frequency_cm-1": 181, "symmetry": "E1u", "allowed_in": "infrared", "gruneisen_parameter": 1.5, "slope_cm-1_per_GPa": 4.4, "kinetic_energy_and_motion": "Ca 52%, Ge 39%"}, {"frequency_cm-1": 185, "symmetry": "A2u", "allowed_in": "infrared", "gruneisen_parameter": 1.89, "slope_cm-1_per_GPa": 5.6, "kinetic_energy_and_motion": "Ca 78%, Ge 21%"}, {"frequency_cm-1": 197, "symmetry": "E2g", "allowed_in": "Raman", "gruneisen_parameter": 1.06, "slope_cm-1_per_GPa": 3.4, "kinetic_energy_and_motion": "Ge 74%, Pt 26%; stretches Pt–Ge"}, {"frequency_cm-1": 240, "symmetry": "B2u", "allowed_in": "neither Raman nor infrared", "gruneisen_parameter": 1.02, "slope_cm-1_per_GPa": 3.9, "kinetic_energy_and_motion": "Ge 81%, Ca 19%; stretches Pt–Ge"}, {"frequency_cm-1": 245, "symmetry": "A1g", "allowed_in": "Raman", "gruneisen_parameter": 1.2, "slope_cm-1_per_GPa": 4.7, "kinetic_energy_and_motion": "Ge 100%; stretches Pt–Ge and Ge–Ge"}, {"frequency_cm-1": 251, "symmetry": "E2g", "allowed_in": "Raman", "gruneisen_parameter": 1.5, "slope_cm-1_per_GPa": 6.0, "kinetic_energy_and_motion": "Ge 97%; stretches Ge–Ge"}, {"frequency_cm-1": 256, "symmetry": "B1u", "allowed_in": "neither Raman nor infrared", "gruneisen_parameter": 1.54, "slope_cm-1_per_GPa": 6.3, "kinetic_energy_and_motion": "Ge 94%; stretches Ge–Ge"}, {"frequency_cm-1": 261, "symmetry": "E1u", "allowed_in": "infrared", "gruneisen_parameter": 1.27, "slope_cm-1_per_GPa": 5.3, "kinetic_energy_and_motion": "Ge 88%; stretches Pt–Ge and Ge–Ge"}], "bulk_modulus_GPa": 62, "percent_change_of_axes_for_1_percent_of_volume": {"a": 0.18, "c": 0.63}}, "ground_state": {"method": "r²SCAN", "program": "dft", "energy_above_hull_meV_per_atom": 0, "magnetic_order": "none"}, "notes_on_the_results": {"notes": ["If it's really a metal, free electrons largely hide the infrared lines.", "A separate calculation of its harmonic spectrum, by frozen waves, found no imaginary mode at its own wavevectors."]}, "run_times": {"this_property": ["r²SCAN relaxation in a fixed cell, 5 runs (12 atoms, 432 k-points): from 14 s (2 steps) to 28 s (3 steps) on 16 vCPUs (Intel Xeon), summing to 1.7 min.", "r²SCAN DFPT Γ-point phonons with their ground state, 3 runs (12 atoms, 432 k-points): 7.4 to 20 min each on 16 vCPUs, summing to 36 min.", "Together these used 10 vCPU-hours."]}}